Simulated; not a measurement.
{"formula": "Mg2P2Se6", "space_group": "C2/m", "property": "dielectric response", "method": {"name": "r²SCAN perturbation theory for the field, and r²SCAN+rVV10 finite displacements for the vibrations, at 0 K", "program": "dft", "known_error": "In our tests against measurements, in r²SCAN, electronic permittivities of main-group and closed-shell compounds were typically 4% too high (65 crystals), and static ones under 20 were 4% off (85, mostly measured at room temperature)."}, "notes": ["The indices and the reflectance, at normal incidence, hold well below the gap and above the vibrations, and the polarisability is by Clausius and Mossotti's relation. A single permittivity is a mean over directions, and the single index and the reflectance follow from the mean electronic permittivity. The principal indices are listed lowest first, and the birefringence is their spread.", "Tensors have x along a and y in the plane of a and b, and a Born tensor is that of the atom at its site's listed position, with a row for each direction of the field. An element's sites are numbered in the structure's order.", "The listed frequencies are harmonic, at Γ and transverse, with each degenerate set given once. Stability away from Γ wasn't calculated.", "The remaining notes are on the crystal's structure and ground state.", "The gap in r²SCAN+rVV10 is typically 20 to 30% too narrow, by our tests."], "values": {"static_permittivity": 8.49, "electronic_permittivity": 5.94, "ionic_permittivity": 2.55, "refractive_index": 2.44, "principal_refractive_indices": [2.113, 2.584, 2.584], "birefringence": 0.472, "reflectance_below_the_gap": 0.175, "electronic_polarisability_Å3_per_formula_unit": 35.8, "static_permittivity_tensor": [[10.3, 0, -0.03], [0, 10.3, 0], [-0.03, 0, 4.86]], "electronic_permittivity_tensor": [[6.68, 0, -0.02], [0, 6.68, 0], [-0.02, 0, 4.46]], "born_charges_e": [{"site": "Mg", "mean": 2.1, "tensor": [[2.53, 0, 0], [0, 2.53, 0], [0.01, 0, 1.23]]}, {"site": "P", "mean": 1.86, "tensor": [[2.41, 0, -0.05], [0, 2.42, 0], [-0.02, 0, 0.75]]}, {"site": "Se1", "mean": -1.32, "tensor": [[-1.91, 0, -0.09], [0, -1.36, 0], [0.11, 0, -0.69]]}, {"site": "Se2", "mean": -1.32, "tensor": [[-1.51, 0.27, 0.07], [0.25, -1.79, -0.1], [-0.05, 0.08, -0.65]]}], "infrared_active_frequencies_cm-1": [107, 115, 115, 144, 146, 146, 214, 216, 262, 340, 442, 442], "permittivity_that_each_adds": [0.0, 0.04, 0.04, 0.02, 0.01, 0.03, 1.0, 0.98, 0.03, 0.1, 0.15, 0.15], "other_optical_frequencies_cm-1": [51, 84, 85, 125, 127, 150, 165, 166, 219, 222, 231, 233, 454, 454, 497], "highest_polar_longitudinal_frequency_cm-1": 459}, "structure": {"cell": {"a": 6.389, "b": 11.071, "c": 7.127, "beta": 106.97}, "sites": [["Mg", "4g", 0, 0.1671, 0], ["P", "4i", 0.447, 0, 0.8371], ["Se", "4i", 0.2512, 0, 0.2505], ["Se", "8j", 0.2468, 0.335, 0.2519]], "relaxed_in": "r²SCAN+rVV10", "starting_structure": "a calculated one from the Alexandria database"}, "ground_state": {"method": "r²SCAN+rVV10", "program": "dft", "energy_above_hull_meV_per_atom": 0, "magnetic_order": "none"}, "notes_on_the_results": {"notes": ["Light that passes straight through the layers has indices of 2.584 and 2.584, which differ by 0.000.", "For a field straight across the layers the static permittivity is 4.86. Of the 2.55 that the ions add to the mean permittivity, 1.00 comes from the vibration at 214 cm⁻¹ (kinetic energy 84% Mg and 16% Se) and 0.98 from that at 216 cm⁻¹ (84% Mg and 16% Se). The polar vibrations' mean frequency, weighted by what each adds and taken over inverse squares, is 225 cm⁻¹. That leaves out those under 144 cm⁻¹, which together add only 0.08.", "The lowest optical vibration's kinetic energy is 86% Se and 14% Mg, and the highest one's 96% P.", "The structure's symmetry forbids piezoelectricity."]}, "run_times": {"this_property": ["r²SCAN+rVV10 finite-difference Γ-point phonons with their ground state (10 atoms, 80 k-points): 98 s on 16 vCPUs (Intel Xeon).", "r²SCAN DFPT permittivity and Born charges with their ground state (10 atoms, 80 k-points, 7×7×7 k-mesh for the density and further k-points of its own for the field's response): 71 s on 16 vCPUs (AMD EPYC).", "Together these used 45 vCPU-minutes."]}}